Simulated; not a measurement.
{"material": "amorphous AlLaO₃ on Ge", "family": "amorphous insulators on silicon, germanium and other cubic channels", "design": {"channel": "Ge", "host": "Al", "guest": "La", "share": 0.5, "nitrogen": 0}, "what": "one periodic stack of amorphous AlLaO₃ and Ge(001), with two interfaces", "formula": "Al26La26Ge88O94", "method": "A stack is periodic, with two abrupt interfaces on Ge(001), and has no native oxide, interlayer, hydrogen or fixed charge. The insulator has just enough extra anions to take the electrons of the faces' cut bonds. The insulator was melted and quenched between the faces by the learned potential PET-MAD, with every mass set to 25 u, under restraints that keep the channel whole, its back bonds free of anions, the anions apart and the film unpolarised. Then r²SCAN relaxed it for up to about eight steps at one k-point, with the channel's inner planes held, and lined up the two sides by the potentials at their atoms. The insulator's edges are medians over 6 cells of the glass alone, which PET-MAD quenched and r²SCAN relaxed. They are from PBE0 with 1/ε∞ of exact exchange, in one snapshot of PET-MAD's zero-point and 300 K vibrations. The channel's edges are HSE06's at r²SCAN's lattice, with the valence edge raised as spin–orbit coupling raises r²SCAN's. The code is our DFT code, but for the channel's lattice and spin–orbit shift and the glass's ε∞, which are VASP's.", "check_against_measurements": {"summary": "This method failed its check, against internal photoemission from one group on 12 channels and photoemission from seven groups on silicon. Between channels, a change in the insulator's conduction edge over the channel's valence edge was 0.68 eV off (root mean square), where 0.5 was allowed and predicting no change gives 0.70. A change of insulator was 0.69 eV off for electrons, against 0.64, and 0.87 for holes, against 0.92. Without silica, both were about twice as far off as predicting no change. Against internal photoemission, the conduction edges of insulators other than silica lay 0.5 eV too low on silicon, on average, and 0.5 eV too high on germanium. Barriers for holes were 0.7 eV too high on average, and Al₂O₃'s and HfO₂'s on silicon 0.9 to 2.3 eV too high. Nine of the alloy channels weren't compared, SiGe among them. The channel's gap, which the barrier for electrons subtracts, is unchecked, as are the density, the permittivity and the bonds.", "properties": {}}, "caveats": ["The potential feels no long-range field, and it sets where the ions near the interface end up, and so the interface's dipole. Melting eight pairs again in r²SCAN moved their mean barriers by up to 0.7 eV, and the standard errors leave that out.", "A stack has a gap if r²SCAN gives it over 0.3 eV at its one k-point. The others are averaged in, and the mean is unsound if they are the majority.", "By our own rule, a cell is partly crystallised if its cations' strongest Bragg peak is over half a perfect crystal's. Glassy ones have 0.15 to 0.4 of it, and some lie between.", "The hybrid's gaps of these glasses can miss those of real films by about 2 eV either way. Silica's is 9.9 eV against a measured 8.9 (Afanas'ev and Stesmans, 2000)."], "against_photoemission": "This very pair wasn't compared. In the check's Al₂O₃ on Ge, the insulator's conduction edge over the channel's valence edge is 0.58 eV above one group's measured value, and the barrier for holes is 0.48 eV above what follows from that group's gap of the insulator. In the check's Hf₂La₂O₇ on Ge, the insulator's conduction edge over the channel's valence edge is 0.71 eV above one group's measured value, and the barrier for holes is 0.65 eV below what follows from that group's gap of the insulator. This design may miss by another amount.", "this_stack": {"electron_barrier_ev": 2.654, "hole_barrier_ev": 2.87, "r2scan_gap_at_one_k_point_ev": 1.007}, "mean_of_all_stacks": {"electron_barrier_ev": 3.098, "hole_barrier_ev": 2.426, "percent_with_a_gap": 100.0}, "partly_crystallised": false, "strongest_bragg_peak_of_the_cations": 0.174, "mean_atom_of_the_channel_faces": {"bonds_to_insulator_anions": 2.062, "bonds_to_insulator_cations": 0.062, "bonds_along_the_face": 0.0, "share_with_under_four_bonds": 0.0}, "largest_force_left_ev_angstrom": 0.112, "quench_ps": 13.8, "structure_from_learned_potential": {"lattice_angstrom": [[11.361, 0.0, 0.0], [0.0, 11.361, 0.0], [0.0, 0.0, 33.157]], "sites_fractional": [["Ge", 0.9841, 0.9855, 0.4271], ["Ge", 0.2618, 0.2684, 0.4308], ["Ge", 0.992, 0.4796, 0.4247], ["Ge", 0.2892, 0.7753, 0.4266], ["Ge", 0.4899, 0.9913, 0.4218], ["Ge", 0.7903, 0.2615, 0.4283], ["Ge", 0.4809, 0.4798, 0.4359], ["Ge", 0.753, 0.7803, 0.4293], ["Ge", 0.1325, 0.3758, 0.3835], ["Ge", 0.3677, 0.1304, 0.3857], ["Ge", 0.1307, 0.874, 0.3878], ["Ge", 0.3845, 0.6205, 0.3872], ["Ge", 0.6296, 0.3749, 0.3925], ["Ge", 0.8863, 0.1265, 0.382], ["Ge", 0.6274, 0.8793, 0.3809], ["Ge", 0.8686, 0.6274, 0.39], ["Ge", 0.0073, 0.2528, 0.3411], ["Ge", 0.2474, 0.0012, 0.3431], ["Ge", 0.0005, 0.7479, 0.3454], ["Ge", 0.2548, 0.5051, 0.3429], ["Ge", 0.504, 0.2525, 0.3454], ["Ge", 0.754, 0.0054, 0.3412], ["Ge", 0.5018, 0.7476, 0.3423], ["Ge", 0.7476, 0.501, 0.3456], ["Ge", 0.125, 0.125, 0.2998], ["Ge", 0.375, 0.375, 0.2998], ["Ge", 0.125, 0.625, 0.2998], ["Ge", 0.375, 0.875, 0.2998], ["Ge", 0.625, 0.125, 0.2998], ["Ge", 0.875, 0.375, 0.2998], ["Ge", 0.625, 0.625, 0.2998], ["Ge", 0.875, 0.875, 0.2998], ["Ge", 0.0, 0.0, 0.257], ["Ge", 0.25, 0.25, 0.257], ["Ge", 0.0, 0.5, 0.257], ["Ge", 0.25, 0.75, 0.257], ["Ge", 0.5, 0.0, 0.257], ["Ge", 0.75, 0.25, 0.257], ["Ge", 0.5, 0.5, 0.257], ["Ge", 0.75, 0.75, 0.257], ["Ge", 0.125, 0.375, 0.2141], ["Ge", 0.375, 0.125, 0.2141], ["Ge", 0.125, 0.875, 0.2141], ["Ge", 0.375, 0.625, 0.2141], ["Ge", 0.625, 0.375, 0.2141], ["Ge", 0.875, 0.125, 0.2141], ["Ge", 0.625, 0.875, 0.2141], ["Ge", 0.875, 0.625, 0.2141], ["Ge", 0.0, 0.25, 0.1713], ["Ge", 0.25, 0.0, 0.1713], ["Ge", 0.0, 0.75, 0.1713], ["Ge", 0.25, 0.5, 0.1713], ["Ge", 0.5, 0.25, 0.1713], ["Ge", 0.75, 0.0, 0.1713], ["Ge", 0.5, 0.75, 0.1713], ["Ge", 0.75, 0.5, 0.1713], ["Ge", 0.125, 0.125, 0.1285], ["Ge", 0.375, 0.375, 0.1285], ["Ge", 0.125, 0.625, 0.1285], ["Ge", 0.375, 0.875, 0.1285], ["Ge", 0.625, 0.125, 0.1285], ["Ge", 0.875, 0.375, 0.1285], ["Ge", 0.625, 0.625, 0.1285], ["Ge", 0.875, 0.875, 0.1285], ["Ge", 0.0004, 0.0012, 0.0836], ["Ge", 0.2593, 0.2375, 0.0856], ["Ge", 0.9994, 0.4974, 0.0839], ["Ge", 0.2504, 0.7525, 0.0836], ["Ge", 0.5069, 0.9941, 0.0818], ["Ge", 0.7536, 0.2497, 0.0829], ["Ge", 0.5015, 0.5009, 0.0864], ["Ge", 0.7454, 0.7549, 0.0851], ["Ge", 0.1296, 0.3593, 0.0465], ["Ge", 0.377, 0.1128, 0.0366], ["Ge", 0.1257, 0.8758, 0.0388], ["Ge", 0.3846, 0.6284, 0.0431], ["Ge", 0.6187, 0.3754, 0.042], ["Ge", 0.8834, 0.1287, 0.0379], ["Ge", 0.6171, 0.8584, 0.036], ["Ge", 0.8651, 0.6242, 0.0427], ["Ge", 0.0438, 0.2252, 0.9958], ["Ge", 0.2392, 0.9985, 0.989], ["Ge", 0.9664, 0.7734, 0.0012], ["Ge", 0.2627, 0.4818, 0.0097], ["Ge", 0.4784, 0.2728, 0.9969], ["Ge", 0.7623, 0.9905, 0.9976], ["Ge", 0.5, 0.6959, 0.9827], ["Ge", 0.7243, 0.5163, 0.9981], ["O", 0.9317, 0.5287, 0.6043], ["O", 0.8297, 0.3541, 0.5412], ["O", 0.1945, 0.3399, 0.8968], ["O", 0.2669, 0.0076, 0.6987], ["O", 0.7468, 0.1809, 0.7938], ["La", 0.824, 0.6083, 0.9052], ["O", 0.135, 0.5992, 0.54], ["O", 0.3242, 0.8844, 0.6264], ["O", 0.8024, 0.6955, 0.5518], ["O", 0.9463, 0.3792, 0.6789], ["O", 0.5427, 0.5829, 0.6463], ["Al", 0.4811, 0.5428, 0.5342], ["O", 0.3516, 0.2943, 0.671], ["Al", 0.9914, 0.7246, 0.7366], ["O", 0.8838, 0.1275, 0.6396], ["O", 0.1243, 0.2899, 0.6431], ["Al", 0.9569, 0.0114, 0.612], ["O", 0.4538, 0.001, 0.5571], ["O", 0.8623, 0.8914, 0.4405], ["La", 0.5335, 0.1906, 0.8157], ["O", 0.141, 0.1165, 0.9722], ["O", 0.2256, 0.5298, 0.6122], ["O", 0.3626, 0.8856, 0.7647], ["Al", 0.7938, 0.2866, 0.7603], ["Al", 0.8443, 0.8421, 0.6697], ["O", 0.8262, 0.9667, 0.7006], ["La", 0.467, 0.9728, 0.7066], ["O", 0.0705, 0.5283, 0.4669], ["O", 0.7777, 0.453, 0.9525], ["O", 0.9899, 0.3012, 0.9538], ["O", 0.0054, 0.0022, 0.7905], ["O", 0.5341, 0.2693, 0.9471], ["La", 0.2803, 0.3731, 0.8032], ["La", 0.6109, 0.9111, 0.9042], ["O", 0.828, 0.0303, 0.8596], ["Al", 0.4686, 0.9282, 0.8054], ["La", 0.0778, 0.5563, 0.6608], ["Al", 0.89, 0.1053, 0.6936], ["O", 0.3452, 0.4632, 0.5366], ["O", 0.3952, 0.2928, 0.8546], ["O", 0.1694, 0.2047, 0.8148], ["Al", 0.2685, 0.2483, 0.63], ["La", 0.871, 0.872, 0.5189], ["O", 0.0305, 0.1483, 0.7108], ["O", 0.0991, 0.3589, 0.5537], ["O", 0.0702, 0.0689, 0.8804], ["O", 0.0361, 0.5349, 0.9017], ["O", 0.4779, 0.6852, 0.5553], ["Al", 0.7944, 0.3701, 0.6898], ["Al", 0.032, 0.4443, 0.7628], ["O", 0.9638, 0.5728, 0.7428], ["La", 0.7476, 0.9727, 0.7975], ["O", 0.3617, 0.0385, 0.8242], ["O", 0.4038, 0.8742, 0.4453], ["Al", 0.2149, 0.9795, 0.6502], ["La", 0.3355, 0.6912, 0.7462], ["O", 0.1118, 0.4899, 0.8048], ["O", 0.5458, 0.0458, 0.4677], ["O", 0.0012, 0.7974, 0.8476], ["La", 0.2526, 0.1313, 0.8799], ["O", 0.6905, 0.7827, 0.4776], ["O", 0.7948, 0.2223, 0.7105], ["O", 0.5939, 0.4598, 0.5611], ["O", 0.9069, 0.3589, 0.4482], ["O", 0.8806, 0.7872, 0.7709], ["Al", 0.3976, 0.3187, 0.7194], ["O", 0.5512, 0.3359, 0.7074], ["La", 0.3781, 0.2603, 0.5254], ["La", 0.9296, 0.3163, 0.6069], ["O", 0.6942, 0.9999, 0.5309], ["La", 0.3594, 0.6832, 0.6291], ["Al", 0.0698, 0.2867, 0.6938], ["Al", 0.459, 0.6893, 0.8437], ["Al", 0.5648, 0.4518, 0.7437], ["Al", 0.0032, 0.8535, 0.7988], ["O", 0.4001, 0.6322, 0.946], ["O", 0.7556, 0.5484, 0.8416], ["O", 0.7308, 0.0498, 0.9484], ["Al", 0.5884, 0.6764, 0.6872], ["O", 0.3673, 0.2917, 0.5914], ["O", 0.4236, 0.7983, 0.8798], ["O", 0.2739, 0.93, 0.9421], ["O", 0.4676, 0.77, 0.6922], ["O", 0.6382, 0.3319, 0.8729], ["O", 0.333, 0.6319, 0.8175], ["Al", 0.205, 0.4783, 0.5623], ["O", 0.3639, 0.3825, 0.9831], ["O", 0.768, 0.794, 0.8981], ["O", 0.5999, 0.6026, 0.7334], ["O", 0.5199, 0.5433, 0.4817], ["O", 0.9513, 0.0757, 0.563], ["O", 0.2538, 0.7198, 0.4738], ["O", 0.9287, 0.3389, 0.7774], ["Al", 0.1116, 0.6253, 0.9377], ["Al", 0.1266, 0.6584, 0.4919], ["Al", 0.6777, 0.3308, 0.5496], ["O", 0.9614, 0.7476, 0.6857], ["O", 0.583, 0.9992, 0.8433], ["O", 0.5192, 0.0398, 0.6386], ["Al", 0.6548, 0.1143, 0.4971], ["O", 0.7357, 0.4196, 0.6451], ["O", 0.2081, 0.2222, 0.4781], ["La", 0.7332, 0.611, 0.609], ["O", 0.9954, 0.7367, 0.4961], ["O", 0.368, 0.2185, 0.7579], ["O", 0.3827, 0.3593, 0.4503], ["O", 0.1355, 0.3852, 0.728], ["La", 0.7603, 0.2631, 0.9227], ["O", 0.0745, 0.9537, 0.6362], ["O", 0.78, 0.1701, 0.4718], ["O", 0.3992, 0.4597, 0.7441], ["O", 0.7444, 0.4248, 0.7371], ["O", 0.2736, 0.0968, 0.6188], ["O", 0.5633, 0.0083, 0.7675], ["O", 0.5934, 0.4178, 0.7948], ["O", 0.5395, 0.7801, 0.8097], ["O", 0.8833, 0.895, 0.9801], ["O", 0.9908, 0.7142, 0.9515], ["La", 0.9304, 0.5491, 0.5328], ["La", 0.7692, 0.6052, 0.7769], ["La", 0.9437, 0.9282, 0.9031], ["O", 0.1088, 0.7722, 0.7687], ["La", 0.9645, 0.1819, 0.8316], ["O", 0.8447, 0.8986, 0.6178], ["Al", 0.0469, 0.3735, 0.909], ["O", 0.7187, 0.743, 0.6688], ["O", 0.5186, 0.556, 0.8645], ["O", 0.2084, 0.7127, 0.91], ["O", 0.0129, 0.0319, 0.4763], ["O", 0.1698, 0.5305, 0.9715], ["Al", 0.3466, 0.7823, 0.9262], ["Al", 0.3996, 0.0085, 0.6058], ["La", 0.5189, 0.8491, 0.5151], ["La", 0.0018, 0.2102, 0.5097], ["La", 0.532, 0.3619, 0.6347], ["Al", 0.6263, 0.4601, 0.8446], ["O", 0.6723, 0.2448, 0.594], ["O", 0.9211, 0.3238, 0.8812], ["O", 0.2327, 0.6589, 0.6856], ["O", 0.4819, 0.833, 0.9572], ["La", 0.4108, 0.4199, 0.9114], ["O", 0.6407, 0.6289, 0.9707], ["La", 0.1464, 0.6518, 0.8442], ["La", 0.2128, 0.0538, 0.7669], ["La", 0.6879, 0.0492, 0.6019], ["O", 0.59, 0.2445, 0.5162]]}, "structure_after_r2scan": {"lattice_angstrom": [[11.361, 0.0, 0.0], [0.0, 11.361, 0.0], [0.0, 0.0, 33.157]], "sites_fractional": [["Ge", 0.9809, 0.988, 0.4284], ["Ge", 0.2564, 0.2733, 0.4307], ["Ge", 0.9868, 0.4818, 0.4252], ["Ge", 0.2834, 0.7749, 0.4272], ["Ge", 0.4821, 0.9926, 0.421], ["Ge", 0.7861, 0.2643, 0.4281], ["Ge", 0.4764, 0.4826, 0.4363], ["Ge", 0.7489, 0.7849, 0.4289], ["Ge", 0.1269, 0.3794, 0.3836], ["Ge", 0.362, 0.1331, 0.3857], ["Ge", 0.1269, 0.8762, 0.3886], ["Ge", 0.3806, 0.6222, 0.3876], ["Ge", 0.6252, 0.3773, 0.393], ["Ge", 0.8838, 0.1281, 0.3828], ["Ge", 0.6228, 0.8821, 0.3808], ["Ge", 0.8636, 0.6293, 0.3907], ["Ge", 0.0058, 0.2522, 0.3409], ["Ge", 0.2456, 0.0004, 0.3428], ["Ge", 0.9989, 0.7477, 0.3455], ["Ge", 0.2537, 0.5046, 0.3424], ["Ge", 0.5023, 0.2523, 0.3451], ["Ge", 0.7536, 0.0052, 0.3411], ["Ge", 0.5003, 0.7471, 0.342], ["Ge", 0.7465, 0.5006, 0.3453], ["Ge", 0.125, 0.125, 0.2998], ["Ge", 0.375, 0.375, 0.2998], ["Ge", 0.125, 0.625, 0.2998], ["Ge", 0.375, 0.875, 0.2998], ["Ge", 0.625, 0.125, 0.2998], ["Ge", 0.875, 0.375, 0.2998], ["Ge", 0.625, 0.625, 0.2998], ["Ge", 0.875, 0.875, 0.2998], ["Ge", 0.0, 0.0, 0.257], ["Ge", 0.25, 0.25, 0.257], ["Ge", 0.0, 0.5, 0.257], ["Ge", 0.25, 0.75, 0.257], ["Ge", 0.5, 0.0, 0.257], ["Ge", 0.75, 0.25, 0.257], ["Ge", 0.5, 0.5, 0.257], ["Ge", 0.75, 0.75, 0.257], ["Ge", 0.125, 0.375, 0.2141], ["Ge", 0.375, 0.125, 0.2141], ["Ge", 0.125, 0.875, 0.2141], ["Ge", 0.375, 0.625, 0.2141], ["Ge", 0.625, 0.375, 0.2141], ["Ge", 0.875, 0.125, 0.2141], ["Ge", 0.625, 0.875, 0.2141], ["Ge", 0.875, 0.625, 0.2141], ["Ge", 0.0, 0.25, 0.1713], ["Ge", 0.25, 0.0, 0.1713], ["Ge", 0.0, 0.75, 0.1713], ["Ge", 0.25, 0.5, 0.1713], ["Ge", 0.5, 0.25, 0.1713], ["Ge", 0.75, 0.0, 0.1713], ["Ge", 0.5, 0.75, 0.1713], ["Ge", 0.75, 0.5, 0.1713], ["Ge", 0.125, 0.125, 0.1285], ["Ge", 0.375, 0.375, 0.1285], ["Ge", 0.125, 0.625, 0.1285], ["Ge", 0.375, 0.875, 0.1285], ["Ge", 0.625, 0.125, 0.1285], ["Ge", 0.875, 0.375, 0.1285], ["Ge", 0.625, 0.625, 0.1285], ["Ge", 0.875, 0.875, 0.1285], ["Ge", 0.9988, 0.0014, 0.0845], ["Ge", 0.2576, 0.2384, 0.0863], ["Ge", 0.9992, 0.4971, 0.085], ["Ge", 0.2498, 0.7517, 0.0852], ["Ge", 0.5054, 0.9947, 0.0824], ["Ge", 0.7525, 0.2502, 0.0842], ["Ge", 0.4993, 0.5023, 0.0874], ["Ge", 0.7452, 0.7544, 0.0851], ["Ge", 0.1281, 0.3609, 0.0476], ["Ge", 0.3735, 0.1127, 0.0374], ["Ge", 0.1222, 0.8723, 0.0411], ["Ge", 0.3822, 0.6304, 0.0446], ["Ge", 0.6168, 0.3752, 0.044], ["Ge", 0.8791, 0.1286, 0.0395], ["Ge", 0.614, 0.859, 0.0367], ["Ge", 0.8652, 0.6213, 0.0432], ["Ge", 0.0389, 0.2254, 0.9987], ["Ge", 0.2309, 0.996, 0.9923], ["Ge", 0.9643, 0.7722, 0.0029], ["Ge", 0.2597, 0.4857, 0.0117], ["Ge", 0.4722, 0.276, 0.0001], ["Ge", 0.7589, 0.9896, 0.9996], ["Ge", 0.4979, 0.7055, 0.986], ["Ge", 0.7193, 0.5168, 0.0006], ["O", 0.9159, 0.532, 0.6051], ["O", 0.8187, 0.3595, 0.5414], ["O", 0.1872, 0.3407, 0.9016], ["O", 0.2468, 0.0153, 0.6981], ["O", 0.7278, 0.1836, 0.7949], ["La", 0.8159, 0.6039, 0.9057], ["O", 0.1244, 0.603, 0.5407], ["O", 0.3103, 0.8908, 0.6278], ["O", 0.7942, 0.7018, 0.5532], ["O", 0.9303, 0.3827, 0.6807], ["O", 0.5238, 0.5853, 0.6467], ["Al", 0.4722, 0.5475, 0.5345], ["O", 0.3362, 0.2945, 0.6707], ["Al", 0.973, 0.7264, 0.7384], ["O", 0.8673, 0.1317, 0.6419], ["O", 0.1081, 0.2928, 0.6446], ["Al", 0.9374, 0.0166, 0.6133], ["O", 0.4468, 0.9989, 0.5583], ["O", 0.8569, 0.8961, 0.4406], ["La", 0.5125, 0.1879, 0.8136], ["O", 0.1344, 0.1147, 0.9762], ["O", 0.2111, 0.5321, 0.6129], ["O", 0.3422, 0.8883, 0.7641], ["Al", 0.7754, 0.291, 0.7619], ["Al", 0.8258, 0.8466, 0.6718], ["O", 0.8112, 0.9691, 0.7045], ["La", 0.4457, 0.9769, 0.7049], ["O", 0.0642, 0.5299, 0.4676], ["O", 0.7695, 0.4524, 0.9551], ["O", 0.983, 0.3024, 0.9576], ["O", 0.9897, 0.0029, 0.7924], ["O", 0.527, 0.265, 0.9507], ["La", 0.264, 0.3776, 0.8024], ["La", 0.6025, 0.9108, 0.9025], ["O", 0.8082, 0.0244, 0.86], ["Al", 0.4511, 0.9271, 0.8041], ["La", 0.0611, 0.5599, 0.6609], ["Al", 0.8724, 0.1085, 0.6955], ["O", 0.3355, 0.47, 0.5374], ["O", 0.3798, 0.2911, 0.8549], ["O", 0.1509, 0.2067, 0.8164], ["Al", 0.2516, 0.2524, 0.6295], ["La", 0.8624, 0.8752, 0.5187], ["O", 0.0125, 0.1519, 0.7131], ["O", 0.0888, 0.3614, 0.5543], ["O", 0.0502, 0.0758, 0.8836], ["O", 0.0263, 0.5323, 0.9051], ["O", 0.4721, 0.6899, 0.5559], ["Al", 0.7784, 0.3739, 0.6912], ["Al", 0.0123, 0.4461, 0.765], ["O", 0.9448, 0.5754, 0.7456], ["La", 0.7322, 0.9765, 0.7945], ["O", 0.3444, 0.0375, 0.8242], ["O", 0.3983, 0.8746, 0.4451], ["Al", 0.1969, 0.9853, 0.6494], ["La", 0.3218, 0.6928, 0.7463], ["O", 0.0936, 0.4884, 0.8073], ["O", 0.5354, 0.0498, 0.4669], ["O", 0.9878, 0.7993, 0.8501], ["La", 0.2355, 0.1351, 0.8784], ["O", 0.6861, 0.7844, 0.4771], ["O", 0.7781, 0.2263, 0.7124], ["O", 0.582, 0.462, 0.5619], ["O", 0.9018, 0.3609, 0.4488], ["O", 0.8622, 0.7901, 0.7734], ["Al", 0.3812, 0.3189, 0.7191], ["O", 0.5348, 0.3367, 0.708], ["La", 0.3683, 0.266, 0.5249], ["La", 0.9103, 0.3182, 0.6078], ["O", 0.6829, 0.0009, 0.5292], ["La", 0.3424, 0.6871, 0.629], ["Al", 0.0532, 0.2895, 0.6952], ["Al", 0.4412, 0.6884, 0.8441], ["Al", 0.548, 0.4521, 0.7442], ["Al", 0.9861, 0.8543, 0.8011], ["O", 0.3938, 0.6372, 0.9515], ["O", 0.7377, 0.5509, 0.842], ["O", 0.7293, 0.0462, 0.95], ["Al", 0.5706, 0.678, 0.6874], ["O", 0.3516, 0.2952, 0.5912], ["O", 0.4146, 0.796, 0.8815], ["O", 0.2622, 0.9201, 0.947], ["O", 0.4511, 0.7731, 0.6922], ["O", 0.6215, 0.3406, 0.8771], ["O", 0.3149, 0.6298, 0.8184], ["Al", 0.1939, 0.481, 0.5626], ["O", 0.3595, 0.385, 0.9856], ["O", 0.7575, 0.7887, 0.9023], ["O", 0.5781, 0.6041, 0.7339], ["O", 0.5139, 0.5455, 0.4825], ["O", 0.9319, 0.0835, 0.5647], ["O", 0.2463, 0.7238, 0.475], ["O", 0.909, 0.3416, 0.7802], ["Al", 0.1057, 0.6247, 0.9392], ["Al", 0.1183, 0.6607, 0.4923], ["Al", 0.667, 0.3344, 0.5498], ["O", 0.9424, 0.7507, 0.6877], ["O", 0.5653, 0.9969, 0.8414], ["O", 0.5023, 0.0505, 0.6383], ["Al", 0.6455, 0.1169, 0.4958], ["O", 0.7202, 0.4257, 0.6469], ["O", 0.2008, 0.2282, 0.478], ["La", 0.718, 0.6154, 0.6092], ["O", 0.9863, 0.7381, 0.4961], ["O", 0.3514, 0.219, 0.758], ["O", 0.3773, 0.3634, 0.4506], ["O", 0.1172, 0.3857, 0.7309], ["La", 0.7468, 0.2629, 0.924], ["O", 0.0565, 0.9564, 0.636], ["O", 0.7717, 0.1743, 0.4717], ["O", 0.382, 0.459, 0.7448], ["O", 0.7259, 0.4284, 0.7384], ["O", 0.2561, 0.1008, 0.6175], ["O", 0.5447, 0.0075, 0.7659], ["O", 0.5736, 0.416, 0.7959], ["O", 0.5175, 0.7773, 0.8086], ["O", 0.881, 0.8948, 0.9841], ["O", 0.9876, 0.7176, 0.9529], ["La", 0.92, 0.5538, 0.5333], ["La", 0.7472, 0.6112, 0.7774], ["La", 0.9281, 0.9294, 0.9047], ["O", 0.0901, 0.7721, 0.771], ["La", 0.9465, 0.1824, 0.8327], ["O", 0.8236, 0.9059, 0.6204], ["Al", 0.0376, 0.3714, 0.912], ["O", 0.7021, 0.7446, 0.6704], ["O", 0.4998, 0.5554, 0.8654], ["O", 0.2049, 0.7052, 0.9105], ["O", 0.0063, 0.0339, 0.478], ["O", 0.1595, 0.5379, 0.9764], ["Al", 0.3404, 0.7787, 0.9282], ["Al", 0.3839, 0.0137, 0.6055], ["La", 0.5106, 0.8504, 0.514], ["La", 0.992, 0.2154, 0.51], ["La", 0.5184, 0.3636, 0.6349], ["Al", 0.6091, 0.4615, 0.8451], ["O", 0.6644, 0.2502, 0.5948], ["O", 0.9107, 0.3226, 0.8846], ["O", 0.2169, 0.6613, 0.6863], ["O", 0.4795, 0.8384, 0.9577], ["La", 0.403, 0.4138, 0.9119], ["O", 0.6341, 0.6285, 0.975], ["La", 0.1303, 0.6526, 0.8453], ["La", 0.1925, 0.0549, 0.7663], ["La", 0.6681, 0.0521, 0.5992], ["O", 0.5811, 0.2441, 0.5173]]}, "definitions": "The barrier for holes is the channel's valence edge less the insulator's, and that for electrons is the insulator's conduction edge less the channel's. By our own rule, the glass's valence edge passes over one filled level for every 20 anions, which in oxides usually puts it 0.2 to 0.7 eV under the highest, and with nitrogen can put it further. Its conduction edge passes over up to as many empty levels that are spread over fewer than ten atoms.", "run_times": ["r²SCAN and HSE06 on the channel's crystal in our DFT code (8 atoms): 44 s on 16 vCPUs (Intel Xeon).", "melt, quench and vibrations of the glass with PET-MAD, 6 runs (105 atoms): 854 to 948 s each on 4 vCPUs (Intel Xeon).", "r²SCAN relaxation of the glass in our DFT code, 6 runs (105 atoms): 147 to 746 s each on 16 vCPUs (AMD EPYC, Intel Xeon).", "levels of the glass in our DFT code, once with HSE06 and twice with dielectric-dependent PBE0, 6 runs (105 atoms): 318 to 396 s each on 16 vCPUs (AMD EPYC, Intel Xeon).", "melt and quench of the insulator on the channel with PET-MAD, 10 runs (234 atoms): 1,223 to 1,320 s each on 16 vCPUs (AMD EPYC).", "r²SCAN relaxation of the stack in our DFT code, 10 runs (234 atoms): 222 to 521 s each on 16 vCPUs (AMD EPYC, Intel Xeon)."]}